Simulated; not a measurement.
{"formula": "NaPbB5O9", "space_group": "P2_1/c", "property": "refractive index and optical absorption", "method": {"name": "r²SCAN by independent particles, moved to HSE06's gap, without excitons, local fields, phonons or spin–orbit coupling", "program": "dft", "known_error": "In our tests on 54 crystals with direct gaps over 1.2 eV, it missed the refractive index measured below the gap by 3% on average, while Abbe numbers were about a quarter too high, and absorption near the edge was often only half the measured."}, "notes": ["If p, d or f levels of Pb form a band edge, spin–orbit coupling mixes them, which can brighten a weak or forbidden transition, though not one that parity forbids, and can shrink the spread between polarisations.", "The onsets share the error of HSE06's gap. In our tests on 56 compounds of Tl, Pb or Bi, HSE06 without spin–orbit coupling missed the measured gap by 0.5 eV on average, and was usually too wide.", "The remaining notes are on the crystal's structure and ground state.", "The gap in r²SCAN is typically 20 to 30% too narrow, by our tests.", "With spin–orbit coupling a gap in r²SCAN is usually too narrow, so it needn't be nearer the real one than the gap without."], "caution": "Some of these results are doubtful; see the notes after them.", "values": {"refractive_index_at_long_wavelengths": 1.7, "electronic_permittivity": 2.88, "refractive_index_at_589_nm": 1.72, "refractive_index_at_589_nm_by_polarisation": {"perpendicular to the ab plane": 1.69, "along b": 1.73, "along a": 1.73}, "birefringence_at_long_wavelengths": 0.042, "birefringence_at_589_nm": 0.043, "abbe_number": 49, "onset_of_direct_absorption_at_1_per_μm_eV": 5.97, "onset_above_band_gap_eV": 0.03, "onset_of_direct_absorption_at_10_per_μm_eV": 6.42, "direct_absorption_at_589_nm_per_μm": 0, "efficiency_of_an_ideal_solar_cell_0.5_μm_thick_by_direct_absorption_percent": 0.0}, "structure": {"cell": {"a": 6.525, "b": 13.067, "c": 8.594, "beta": 104.74}, "sites": [["Na", "4e", 0.0351, 0.0886, 0.3704], ["Pb", "4e", 0.4107, 0.7112, 0.4442], ["B", "4e", 0.0449, 0.1516, 0.8535], ["B", "4e", 0.0806, 0.2455, 0.1178], ["B", "4e", 0.2934, 0.5516, 0.7538], ["B", "4e", 0.3349, 0.1129, 0.7257], ["B", "4e", 0.4105, 0.562, 0.1314], ["O", "4e", 0.0044, 0.6733, 0.4933], ["O", "4e", 0.0107, 0.7436, 0.7556], ["O", "4e", 0.0828, 0.5636, 0.7211], ["O", "4e", 0.2463, 0.1934, 0.6024], ["O", "4e", 0.267, 0.1287, 0.8706], ["O", "4e", 0.2722, 0.0139, 0.6492], ["O", "4e", 0.3334, 0.6526, 0.0731], ["O", "4e", 0.3715, 0.0426, 0.3181], ["O", "4e", 0.4309, 0.6264, 0.7312]], "relaxed_in": "r²SCAN", "starting_structure": "a measured one from the Crystallography Open Database"}, "ground_state": {"method": "r²SCAN", "program": "dft", "energy_above_hull_meV_per_atom": 0, "magnetic_order": "none"}, "notes_on_the_results": {"notes": ["Every transition is moved up by 0.86 eV, which makes the least direct gap 5.95 eV, as in HSE06. That is also its band gap.", "The transition across r²SCAN's least direct gap, at Γ, is weak: its Kane energy 2|p|²/m is 0.87 eV, as a mean over polarisations. That is summed over the 2 transitions within about 0.03 eV of the lowest. The first transition at that point whose mean Kane energy is 1 eV or more lies 0.88 eV higher.", "Some polarisation reaches 1 per μm at 5.95 eV, and at 6.22 eV all of them do, a spread of 0.27 eV. The first polarisation lies along b and the last at 12° from a, 90° apart.", "Up to 13 eV, the mean ε₂, smoothed by 0.1 eV, has peaks of 3.1 at 7.7 eV and 2.8 at 9.5 eV.", "Spin–orbit coupling, which is left out, narrows the least direct gap by 0.40 eV, and may move the onsets by as much.", "The remaining notes are on the crystal's structure and ground state.", "The ground state's band edges weren't searched for again with spin–orbit coupling, so its gap with that may be too wide."]}, "run_times": {"this_property": ["HSE06 single point with band energies (64 atoms, 8 k-points, bands at 5 k-points): 31 s on 32 vCPUs (AMD EPYC).", "r²SCAN single point with independent-particle optics (64 atoms, 36 k-points, 18-point k-mesh for the optics, 348 bands, k·p interpolation between the k-points): 77 s on 16 vCPUs (AMD EPYC).", "r²SCAN single point with independent-particle optics (64 atoms, 36 k-points, 1 k-point for the optics, 108 empty bands): 40 s on 16 vCPUs (AMD EPYC).", "Together these used 48 vCPU-minutes."]}}